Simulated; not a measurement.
{"formula": "C14H13IN2O5", "space_group": "Cc", "property": "spin–orbit splittings at the band edges", "method": {"name": "r²SCAN with spin–orbit coupling", "program": "dft", "known_error": "In our tests on 11 semiconductors with no atom heavier than tellurium, r²SCAN's split-off energies were typically 5% under the measured ones (in Carrier and Wei, arXiv:cond-mat/0403409), while its gaps are usually too narrow, and its spin splittings have had only one test against measurement (Sakano et al., arXiv:1205.3005)."}, "notes": ["The bands, and so the gap, were made self-consistent with spin–orbit coupling, with no atom moved.", "Coordinates of k are in the reciprocal axes of the conventional cell.", "The remaining notes are on the crystal's structure and ground state.", "In a crystal of molecules, the gap in r²SCAN+rVV10 was typically 35 to 45% narrower than by G₀W₀ in our tests."], "structure": {"cell": {"a": 22.626, "b": 9.574, "c": 6.869, "beta": 107.86}, "sites": [["C", "4a", 0, 0.0538, 0], ["C", "4a", 0.0191, 0.174, 0.5138], ["C", "4a", 0.1332, 0.1444, 0.5563], ["C", "4a", 0.1424, 0.2233, 0.3981], ["C", "4a", 0.1674, 0.3604, 0.0767], ["C", "4a", 0.1817, 0.098, 0.7212], ["C", "4a", 0.2032, 0.2508, 0.402], ["C", "4a", 0.242, 0.1306, 0.7249], ["C", "4a", 0.253, 0.2048, 0.5663], ["C", "4a", 0.3131, 0.4424, 0.0226], ["C", "4a", 0.392, 0.1489, 0.3706], ["C", "4a", 0.4063, 0.3807, 0.964], ["C", "4a", 0.4707, 0.4214, 0.9874], ["C", "4a", 0.4771, 0.3004, 0.4836], ["H", "4a", 0.1028, 0.253, 0.2704], ["H", "4a", 0.1398, 0.4412, 0.1203], ["H", "4a", 0.1376, 0.2719, 0.0096], ["H", "4a", 0.1724, 0.038, 0.8419], ["H", "4a", 0.1884, 0.4025, -0.0338], ["H", "4a", 0.2811, 0.0981, 0.8529], ["H", "4a", 0.3001, 0.2276, 0.5692], ["H", "4a", 0.287, 0.4046, 0.8713], ["H", "4a", 0.2927, 0.4623, 0.5584], ["H", "4a", 0.3143, 0.3625, 0.1363], ["H", "4a", 0.3427, 0.1596, 0.2915], ["H", "4a", 0.4, 0.1076, 0.5245], ["H", "4a", 0.4139, 0.0818, 0.2846], ["O", "4a", 0.0109, 0.298, 0.0535], ["O", "4a", 0.2179, 0.3176, 0.249], ["O", "4a", 0.3752, 0.4794, 0.0293], ["O", "4a", 0.3842, 0.2683, 0.8975], ["O", "4a", 0.417, 0.2883, 0.3826], ["N", "4a", 0.0607, 0.0398, 0.0279], ["N", "4a", 0.0715, 0.0984, 0.5373], ["I", "4a", 0.0198, 0.3879, 0.548]], "relaxed_in": "r²SCAN+rVV10", "starting_structure": "a measured one from the Crystallography Open Database"}, "values": {"r²SCAN_gap_without_the_coupling_eV": 3.2, "r²SCAN_gap_with_the_coupling_eV": 3.14, "valence_top_at": "near k = (0, 0.5, 0)", "conduction_bottom_at": "zone-boundary point k = (1, 0, 0)", "valence_spin_splitting_meV": 1, "valence_spin_splitting_coefficient_α_eV_Å": "under 0.05", "conduction_spin_splitting_meV": 0, "conduction_spin_splitting_coefficient_α_eV_Å": "under 0.05"}, "ground_state": {"method": "r²SCAN+rVV10", "program": "dft", "energy_above_hull_meV_per_atom": 311, "magnetic_order": "none"}, "notes_on_the_results": {"notes": ["Without the coupling, neither edge is a threefold level that lies clear of the other bands, so no split-off energy is given.", "Spins at the valence edge: the band's two branches lie within 1 meV of each other. Near the zone-boundary point k = (0.5, 0.5, 0) they have no splitting that is linear in k, or one with a coefficient under 0.05 eV Å. The fit gives about 0.027, which is too small to be resolved here.", "Spins at the conduction edge: the band's two branches lie within 1 meV of each other. Near the zone-boundary point k = (1, 0, 0) they have no splitting that is linear in k, or one with a coefficient under 0.05 eV Å. The fit gives about 0.018, which is too small to be resolved here.", "The remaining notes are on the crystal's structure and ground state.", "Its volume ends 8% smaller than in the measured structure from which it began. The calculation leaves out thermal and zero-point expansion."]}, "run_times": {"this_property": ["r²SCAN single point, 2 runs (70 atoms): 18 s (16 k-points) and 70 s (64 k-points) on 16 vCPUs (Intel Xeon).", "r²SCAN single point with band energies, 3 runs (70 atoms, 16 k-points): from 21 s (bands at 32 k-points) to 66 s (bands at 59 k-points) on 16 vCPUs, summing to 1.8 min.", "r²SCAN+SOC single point with band energies (70 atoms, 16 k-points, with a search for the band edges over many further k-points): 5.1 min on 16 vCPUs (Intel Xeon).", "Together these used 2.2 vCPU-hours."]}}